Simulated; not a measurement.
{"material": "amorphous SiO₂/largely crystalline HfO₂ with an oxide layer of 50% Ge and 50% Ra", "family": "dipole layers between amorphous silica and largely crystalline hafnia", "design": {"dopant": "Ra", "codopant": "Ge", "share": 50}, "added_cations_1e14_per_cm2": {"Ge": 3.63, "Ra": 3.63}, "method": "Learned potentials made this structure. NEP89 quenched the two films, and PET-MAD relaxed them, and then, with every mass set to 25 u, melted the middle of the stack at 5000 K, held it at 3200 K for 4.5 ps, cooled it to 1400 K in 9 ps and then to 100 K, and relaxed it. r²SCAN at 500 eV (PAW, Γ point, dipole correction) then relaxed it for up to 12 steps, towards 0.12 eV/Å. Atoms tagged 0 stayed where the potentials put them, and those tagged 2 moved as one body. The undoped stacks' and crystalline oxides' values were calculated beforehand in the DFT code, with the same PAW files. A threshold shift is the vacuum step of a blank, which is the same stack with a layer of HfO₂, less this stack's.", "check_against_measurements": "This method missed its check: for six elements, differences between mean shifts were 0.32 V off, where 0.25 was allowed and predicting no change gives 0.44. That supports a large change's direction, and not its size. The other quantities are unchecked. No measured shift was compared for Ge. No measured shift was compared for Ra.", "limits": "There is no silicon channel, gate metal or fixed charge, and the layer was put at the interface by hand. The potentials have no explicit long-range electrostatics. PET-MAD's energies favour large dipoles more than r²SCAN's do, so it probably exaggerates differences between layers. The slab's free faces can set its gap. The melt's height is fixed by an assumed volume for each oxide, which the added thickness mostly repeats.", "note": "This is one small glass. Its step scatters from glass to glass by 0.6 to 1.2 V, depending on the layer, so only the mean of many is a prediction. A state's shares are as the DFT code divides it among the atoms, and another division would give other shares.", "zero_of_the_shifts": "The blank only adds HfO₂ to HfO₂, which should shift nothing, yet its vacuum step lies 0.26 ± 0.05 V from that of the stack with no layer, for an unknown cause. So the zero of these shifts is unsure by about that much, and those from the blank were mostly more negative than the measured ones.", "threshold_shift_of_all_cells_V": {"mean": -0.895, "standard_error": 0.082, "cells": 118, "mean_from_the_stack_with_no_layer": -0.644}, "r2SCAN": {"vacuum_step_hafnia_less_silica_eV": -0.496, "slab_gap_eV": 2.044, "highest_filled_state_shares": {"Si": 0.0, "O": 0.95, "Hf": 0.05, "Ge": 0.0, "Ra": 0.0}, "lowest_empty_state_shares": {"Si": 0.02, "O": 0.6, "Hf": 0.01, "Ge": 0.36, "Ra": 0.01}, "threshold_shift_V": -1.109, "largest_force_left_eV_per_angstrom": 2.184, "dopants": {"Ge": {"effective_coordination_number": 3.53, "oxygen_bond_angstrom": 1.759, "share_of_its_oxygens_on_Si": 0.54, "share_of_its_oxygens_on_Hf": 0.31}, "Ra": {"effective_coordination_number": 7.21, "oxygen_bond_angstrom": 2.802, "share_of_its_oxygens_on_Si": 0.25, "share_of_its_oxygens_on_Hf": 0.89}}, "Si_O_Si_bridges": 38, "oxygens_on_one_Si": 18, "O_O_bonds": 0}, "structure_from_the_learned_potentials": {"cell_angstrom": [10.5, 10.5, 30.0], "elements": "Si Si O O Si O O Si O Si Si Si O O O O Si Si O O O O Si O O O O O Si O Si O O O O O Si O Si O Si O O O O O O O O O Si O Si Si Si Si O Si O O O O O Si Si O O O O O O Si O Hf O Hf O O O O O O O O O Hf O Hf Hf O O O O O O Hf Hf O Hf Hf O O O O O O Hf Hf O Hf Hf Hf O O Hf O Hf O O Hf O Hf O O Hf Hf O Hf O O O O O O Hf O O O O Hf O Hf O O O O O Ge O Ra Ra Ge O O Ge Ge O O O Ra O O Ra O", "tags": "01100001000110100010110101011010010101101011100000010111000111101101010122212111112121121221121211112112222111212221222222221211222111221122111111111111111111111111", "positions_angstrom": [[4.136, 7.156, 6.507], [9.569, 1.082, 14.281], [7.788, 3.004, 11.348], [8.192, 3.64, 8.825], [0.783, 10.255, 6.159], [3.46, 0.611, 9.191], [5.888, 6.121, 8.726], [5.684, 6.135, 11.534], [10.328, 5.417, 8.104], [1.398, 2.364, 6.653], [1.23, 7.497, 6.078], [6.952, 8.547, 16.819], [0.354, 1.773, 13.524], [1.045, 3.868, 6.229], [2.735, 3.262, 10.675], [9.166, 0.664, 9.024], [3.33, 0.616, 7.584], [4.938, 7.411, 9.122], [5.623, 6.317, 13.127], [4.761, 0.127, 7.044], [8.234, 1.698, 13.596], [7.185, 6.276, 11.01], [5.347, 4.935, 7.704], [2.148, 0.929, 11.776], [4.253, 4.158, 8.613], [9.536, 1.574, 15.865], [7.31, 9.97, 7.26], [1.219, 7.406, 10.075], [2.963, 8.027, 14.888], [4.71, 5.647, 6.388], [8.938, 3.47, 10.29], [0.608, 2.029, 8.034], [0.932, 1.259, 5.524], [0.874, 10.319, 9.777], [3.703, 7.352, 8.066], [8.09, 4.39, 13.583], [5.804, 9.42, 7.328], [4.695, 0.874, 11.564], [8.789, 6.422, 10.873], [8.168, 1.87, 6.879], [0.115, 1.219, 9.39], [9.794, 10.191, 6.755], [8.064, 9.702, 16.569], [3.011, 9.253, 10.764], [8.659, 4.515, 16.533], [0.265, 6.257, 5.635], [1.03, 7.616, 7.708], [5.348, 8.243, 6.26], [2.071, 10.156, 7.177], [5.714, 8.797, 8.832], [7.937, 3.423, 7.252], [10.213, 2.445, 10.392], [8.584, 0.428, 7.502], [1.898, 1.305, 13.336], [3.955, 4.01, 10.181], [1.404, 8.96, 10.633], [6.418, 3.913, 7.075], [10.377, 4.962, 6.542], [2.784, 7.264, 5.65], [4.732, 7.19, 10.717], [0.722, 9.037, 12.063], [9.447, 4.929, 10.768], [5.93, 2.956, 13.244], [0.256, 6.779, 8.873], [3.327, 0.358, 10.797], [7.704, 7.173, 17.288], [2.973, 2.084, 6.954], [9.275, 7.168, 9.494], [0.846, 8.879, 5.308], [1.424, 7.698, 14.535], [8.918, 4.305, 6.297], [7.544, 3.002, 12.949], [3.613, 0.296, 24.628], [10.233, 7.293, 23.164], [6.099, 2.044, 22.864], [8.862, 5.42, 20.576], [6.096, 5.543, 22.872], [5.125, 7.332, 21.026], [5.124, 0.494, 14.35], [7.91, 1.068, 19.397], [9.227, 6.797, 14.776], [9.855, 7.266, 21.069], [0.847, 9.042, 22.872], [0.168, 4.341, 14.952], [0.845, 5.544, 22.878], [6.96, 5.29, 17.626], [6.16, 3.379, 18.194], [2.32, 2.044, 24.256], [9.276, 0.351, 17.647], [8.861, 3.792, 24.633], [8.822, 2.049, 22.669], [0.584, 10.172, 17.142], [10.145, 0.356, 21.065], [3.575, 2.051, 22.672], [7.147, 5.864, 19.693], [10.232, 3.793, 23.161], [6.345, 2.402, 19.877], [1.459, 4.578, 17.567], [0.138, 3.294, 16.662], [9.467, 2.098, 20.386], [6.097, 9.042, 22.869], [2.133, 10.089, 20.361], [10.374, 3.897, 21.024], [3.573, 9.041, 22.676], [3.611, 3.793, 24.631], [8.819, 5.542, 22.676], [2.319, 5.542, 24.261], [3.145, 1.193, 20.035], [2.098, 2.83, 19.821], [0.424, 8.944, 20.366], [2.318, 9.042, 24.26], [2.265, 0.312, 16.447], [8.861, 0.296, 24.623], [8.86, 7.293, 24.634], [7.568, 9.042, 24.257], [9.523, 9.31, 18.975], [10.236, 0.294, 23.156], [6.42, 3.792, 24.682], [3.57, 5.542, 22.674], [7.57, 2.044, 24.253], [3.61, 7.292, 24.629], [4.985, 0.294, 23.158], [6.422, 0.295, 24.682], [1.17, 3.792, 24.688], [1.369, 4.644, 19.563], [7.568, 5.542, 24.259], [5.074, 5.864, 18.2], [4.954, 5.567, 20.199], [1.172, 0.294, 24.682], [1.17, 7.295, 24.692], [6.42, 7.294, 24.685], [1.752, 2.248, 16.248], [5.106, 0.836, 20.538], [3.387, 0.78, 18.104], [4.982, 3.793, 23.157], [8.822, 9.039, 22.674], [5.159, 3.71, 20.955], [1.312, 7.709, 19.199], [0.848, 2.045, 22.869], [4.982, 7.291, 23.158], [9.968, 5.39, 18.993], [10.233, 8.228, 13.533], [7.929, 3.459, 20.534], [3.007, 5.616, 19.87], [2.998, 8.867, 16.282], [6.16, 8.177, 15.354], [3.972, 8.557, 13.746], [9.081, 5.072, 14.85], [5.063, 4.668, 11.122], [10.498, 7.292, 17.113], [3.688, 8.343, 18.804], [4.725, 1.702, 13.154], [3.161, 2.393, 13.624], [3.723, 6.555, 15.29], [5.44, 6.611, 14.828], [5.598, 9.404, 13.511], [10.052, 2.214, 18.437], [5.989, 9.035, 17.982], [6.143, 5.319, 15.726], [7.24, 8.962, 20.31], [9.297, 7.183, 12.16], [2.134, 0.147, 14.432], [3.797, 3.907, 16.451], [9.551, 9.976, 14.175]]}, "structure_after_r2SCAN": {"cell_angstrom": [10.5, 10.5, 30.0], "elements": "Si Si O O Si O O Si O Si Si Si O O O O Si Si O O O O Si O O O O O Si O Si O O O O O Si O Si O Si O O O O O O O O O Si O Si Si Si Si O Si O O O O O Si Si O O O O O O Si O Hf O Hf O O O O O O O O O Hf O Hf Hf O O O O O O Hf Hf O Hf Hf O O O O O O Hf Hf O Hf Hf Hf O O Hf O Hf O O Hf O Hf O O Hf Hf O Hf O O O O O O Hf O O O O Hf O Hf O O O O O Ge O Ra Ra Ge O O Ge Ge O O O Ra O O Ra O", "tags": "01100001000110100010110101011010010101101011100000010111000111101101010122212111112121121221121211112112222111212221222222221211222111221122111111111111111111111111", "positions_angstrom": [[4.136, 7.156, 6.507], [9.564, 0.958, 14.296], [7.826, 2.95, 11.285], [8.192, 3.64, 8.825], [0.783, 10.255, 6.159], [3.46, 0.611, 9.191], [5.888, 6.121, 8.726], [5.69, 6.132, 11.471], [10.328, 5.417, 8.104], [1.398, 2.364, 6.653], [1.23, 7.497, 6.078], [6.969, 8.436, 16.813], [0.432, 1.566, 13.619], [1.045, 3.868, 6.229], [3.239, 2.67, 10.707], [9.166, 0.664, 9.024], [3.33, 0.616, 7.584], [4.938, 7.411, 9.122], [5.629, 6.427, 13.048], [4.761, 0.127, 7.044], [8.299, 1.624, 13.525], [7.174, 6.176, 10.925], [5.347, 4.935, 7.704], [2.221, 0.72, 11.915], [4.253, 4.158, 8.613], [9.461, 1.392, 15.869], [7.31, 9.97, 7.26], [1.187, 7.356, 10.096], [2.8, 7.807, 15.004], [4.71, 5.647, 6.388], [8.974, 3.484, 10.268], [0.608, 2.029, 8.034], [0.932, 1.259, 5.524], [0.832, 10.308, 9.898], [3.703, 7.352, 8.066], [8.035, 4.299, 13.544], [5.804, 9.42, 7.328], [4.758, 0.571, 11.613], [8.762, 6.428, 10.807], [8.168, 1.87, 6.879], [0.116, 1.204, 9.401], [9.794, 10.191, 6.755], [8.144, 9.441, 16.435], [3.01, 9.186, 10.66], [8.541, 4.361, 16.518], [0.265, 6.257, 5.635], [1.03, 7.616, 7.708], [5.348, 8.243, 6.26], [2.071, 10.156, 7.177], [5.714, 8.797, 8.832], [7.937, 3.423, 7.252], [10.264, 2.473, 10.37], [8.584, 0.428, 7.502], [1.978, 1.143, 13.463], [4.11, 3.841, 10.164], [1.403, 8.9, 10.7], [6.418, 3.913, 7.075], [10.377, 4.962, 6.542], [2.784, 7.264, 5.65], [4.725, 7.193, 10.708], [0.879, 8.834, 12.2], [9.471, 4.949, 10.759], [5.965, 2.814, 13.107], [0.256, 6.779, 8.873], [3.332, 0.291, 10.79], [7.455, 6.948, 17.133], [2.973, 2.084, 6.954], [9.25, 7.17, 9.429], [0.846, 8.879, 5.308], [1.256, 7.611, 14.769], [8.918, 4.305, 6.297], [7.592, 2.906, 12.882], [3.589, -0.016, 24.61], [10.209, 6.981, 23.147], [6.075, 1.732, 22.847], [8.785, 5.151, 20.584], [6.073, 5.231, 22.854], [5.126, 7.018, 21.029], [5.356, 0.542, 14.421], [7.854, 0.818, 19.335], [9.15, 6.62, 14.675], [9.836, 6.95, 21.035], [0.824, 8.73, 22.854], [0.076, 4.125, 14.978], [0.822, 5.232, 22.86], [6.847, 5.039, 17.68], [6.11, 3.124, 18.184], [2.296, 1.732, 24.239], [9.246, 0.101, 17.68], [8.838, 3.48, 24.615], [8.799, 1.737, 22.651], [0.552, 9.918, 17.102], [10.012, 0.074, 21.041], [3.552, 1.739, 22.655], [7.084, 5.585, 19.648], [10.209, 3.482, 23.144], [6.282, 2.1, 19.855], [1.383, 4.356, 17.614], [0.05, 3.104, 16.733], [9.376, 1.826, 20.411], [6.074, 8.731, 22.851], [2.013, 9.987, 20.458], [10.287, 3.62, 21.006], [3.55, 8.73, 22.658], [3.587, 3.481, 24.613], [8.796, 5.231, 22.658], [2.295, 5.23, 24.243], [3.085, 1.061, 20.286], [2.07, 2.684, 19.893], [0.346, 8.688, 20.368], [2.295, 8.73, 24.242], [2.24, 0.183, 16.653], [8.838, -0.016, 24.605], [8.836, 6.981, 24.617], [7.544, 8.73, 24.239], [9.432, 9.043, 18.936], [10.212, -0.018, 23.138], [6.397, 3.48, 24.664], [3.546, 5.231, 22.657], [7.546, 1.732, 24.235], [3.586, 6.981, 24.612], [4.962, -0.018, 23.14], [6.399, -0.017, 24.665], [1.146, 3.48, 24.671], [1.288, 4.454, 19.608], [7.544, 5.23, 24.242], [4.968, 5.6, 18.192], [4.826, 5.286, 20.207], [1.149, -0.018, 24.665], [1.146, 6.984, 24.674], [6.396, 6.982, 24.667], [1.652, 2.034, 16.289], [5.075, 0.511, 20.59], [3.337, 0.725, 18.257], [4.958, 3.481, 23.139], [8.798, 8.728, 22.656], [5.038, 3.387, 20.892], [1.3, 7.599, 19.151], [0.824, 1.733, 22.851], [4.959, 6.979, 23.141], [9.857, 5.103, 18.98], [10.112, 8.095, 13.542], [7.819, 3.168, 20.56], [2.903, 5.47, 19.888], [3.332, 8.8, 16.242], [6.109, 8.078, 15.107], [3.664, 8.459, 13.657], [9.024, 4.9, 14.864], [5.027, 4.671, 11.146], [10.336, 7.039, 17.168], [3.713, 8.289, 19.087], [4.717, 1.651, 13.004], [3.238, 2.294, 13.658], [3.64, 6.376, 15.132], [5.357, 6.27, 14.729], [4.83, 9.368, 14.556], [10.019, 1.944, 18.449], [5.887, 9.046, 17.756], [6.021, 5.024, 15.636], [7.174, 8.745, 20.356], [9.151, 7.3, 12.054], [2.393, 0.079, 14.6], [3.735, 3.6, 16.678], [9.491, 9.863, 14.087]]}, "run_times": ["melt and quench of 2 cells with the learned potential PET-MAD, 64 runs (164 atoms): 2,034 to 4,594 s each on 4 vCPUs (AMD EPYC, Intel Xeon).", "r²SCAN relaxation, 128 runs (164 atoms): 271 to 3,019 s each on 16 vCPUs (AMD EPYC, Intel Xeon).", "HSE06 single point, 4 runs (164 atoms): 438 to 837 s each on 16 vCPUs (AMD EPYC, Intel Xeon)."]}